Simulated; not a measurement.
{"formula": "Mn(NH3)2F2", "space_group": "C2/m", "property": "relaxed structure and formation energy", "method": {"name": "r²SCAN+U+rVV10 (U = 1.7 eV on Mn)", "program": "dft", "known_error": "On molecular and organic crystals with hydrogen in our tests, none with a Hubbard U, it put 14 formation energies 0.1 eV per atom below their measured enthalpies, and made volumes 5% too small, on average. Its competing phases and elements may have used any of our builds. Put on one zero, their energies agreed within 0.13 meV per atom in nine of ten, but about one magnetic run in fifty ended in another state."}, "notes": ["A learned potential took the relaxation's first steps, and DFT finished it. No distortion of lower symmetry was looked for, except any that an order of spins or orbitals brings, so the crystal may be unstable against one.", "The hull is built from a list of measured and predicted phases of these elements, in the same method. Most of those were relaxed by a learned potential and then loosely by DFT, which in a few left the potential's cell as it was.", "The energies of the metals with a U, and of O₂, F₂ and Cl₂, each have a shift that is fitted to measured formation enthalpies.", "In our tests on fluorides of Cr and Co, the method favoured the metal's higher valence by about 0.2 eV per metal atom, which bears on the energy above the hull.", "The formation energy leaves out zero-point energy, which matters with so much hydrogen, and in our tests those of compounds rich in N–H bonds lay 0.06 to 0.19 eV per atom below their measured enthalpies.", "A label such as H1 counts that element's sites, in the structure's order.", "Our list of phases has no other structure of this formula, so none was compared.", "Its gap is called direct or indirect in the zone of the magnetic cell, which is twice as large as the crystal's primitive cell and folds its bands.", "In our tests on oxides of divalent Mn or Ni, the gap in r²SCAN with a U was mostly too narrow, by up to 1.8 eV.", "r²SCAN+U+rVV10 can choose the wrong magnetic order, or give one to a crystal that really has none."], "structure": {"cell": {"a": 7.787, "b": 7.002, "c": 3.332, "beta": 99.67}, "sites": [["Mn", "2a", 0, 0, 0], ["N", "4i", 0.289, 0, 0.0699], ["H", "4i", 0.316, 0, 0.7826], ["H", "8j", 0.1479, 0.3831, 0.7912], ["F", "4h", 0, 0.1979, 0.5]], "relaxed_in": "r²SCAN+U+rVV10 (U = 1.7 eV on Mn)", "before_relaxation": {"source": "a guess, made by putting other elements into another crystal's structure, and relaxing or resizing it with learned potentials", "space_group": "C2/m", "cell": {"a": 7.972, "b": 7.173, "c": 3.43, "beta": 102.69}, "sites": [["Mn", "2a", 0, 0, 0], ["N", "4i", 0.2876, 0, 0.1051], ["H", "4i", 0.3109, 0, 0.8268], ["H", "8j", 0.1502, 0.3851, 0.7553], ["F", "4h", 0, 0.1878, 0.5]]}}, "values": {"formation_energy_eV_per_atom": -1.099, "energy_above_hull_meV_per_atom": 0, "band_gap_eV": 3.21, "gap_is_direct": false, "least_direct_gap_eV": 3.72, "density_g_per_cm3": 2.36, "volume_Å3_per_atom": 8.14, "magnetic_order": "antiferromagnetic", "kind_of_order_is_decided_in_this_method": true, "net_moment_μB_per_formula_unit": 0.0, "dimensions_of_bonding": 1, "is_polar": false, "nearest_neighbours_Å": {"N–H": 1.01, "H–F": 1.89, "Mn–F": 2.17}, "neighbours": {"Mn": "4 F at 2.17 Å and 2 N at 2.22 Å [MnF₄N₂ octahedron, angles 79 to 101°]", "N": "3 H (1 at 1.01 and 2 at 1.02 Å) and 1 Mn at 2.22 Å", "H1": "1 N at 1.01 Å, facing 1 N at 2.35 Å (N–H···N 163°)", "H2": "1 N at 1.02 Å, facing 1 F at 1.89 Å (N–H···F 170°)", "F": "2 H at 1.89 Å (bonded to other atoms) and 2 Mn at 2.17 Å (Mn–F–Mn 101°)"}, "shortest_distances_of_other_pairs_Å": {"Mn–Mn": 3.33}, "lowest_mixture_of_other_formulas": [{"formula": "NH3", "space_group": "P2_13", "share_of_atoms": 0.727, "formation_energy_eV_per_atom": -0.365, "structure_is_from": "the Materials Project"}, {"formula": "MnF2", "space_group": "Pbcn", "share_of_atoms": 0.273, "formation_energy_eV_per_atom": -2.944, "structure_is_from": "the Materials Project"}], "energy_above_that_mixture_meV_per_atom": -31}, "notes_on_the_results": {"notes": ["Through its 2 N and 4 F, Mn shares edges with 2 Mn.", "The strongest bonds, judged by their lengths, form chains, and the shortest contact between those is H–F at 1.89 Å. Between atoms other than H it is N–F at 2.90 Å.", "The formation energy is relative to Mn's fitted energy, N₂ molecules, H₂ molecules and F₂'s fitted energy.", "The MnF₂ in the mixture lies 3 meV per atom below its usual form, which is in space group P4_2/mnm (COD 9007535).", "Occupations of the d shells' natural orbitals, out of 1 for each spin, with U = 1.7 eV on Mn: Mn, majority 1.00 × 4, 0.99 and minority 0.10, 0.07, 0.02 × 2, 0.01."]}, "run_times": {"relaxation_and_ground_state": ["The learned potential PET-OMat, first guess at the structure, which DFT may not use (11 atoms): 12 s on 4 vCPUs (Intel Xeon).", "r²SCAN+U+rVV10 single point, 3 runs (11 atoms, spin-polarised): from 10 s (120 k-points, light settings) to 11 s (128 k-points, light settings) on 4 vCPUs (Intel Xeon), summing to 32 s.", "r²SCAN+U+rVV10 single point, 7 runs (spin-polarised, light settings): from 4 s (22 atoms, 64 k-points) to 10 s (44 atoms, 32 k-points) on 16 vCPUs, summing to 47 s.", "r²SCAN+U+rVV10 relaxation, 4 runs (spin-polarised): from 8 s (22 atoms, 216 k-points, 2 steps) to 16 s (11 atoms, 432 k-points, 2 steps) on 16 vCPUs, summing to 45 s.", "r²SCAN+U+rVV10 single point with band energies, 2 runs (22 atoms, 216 k-points, spin-polarised): 12 s (bands at 139 k-points) and 13 s (bands at 10 k-points) on 16 vCPUs (Intel Xeon).", "Together these used 34 vCPU-minutes."]}}